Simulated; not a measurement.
{"case": "Be in place of Ge or Si at the interface of Ge on Si(001)", "method": "The results below are calculated by density functional theory, and not measured. Each follows the name of its functional. The learned potential PET-MAD relaxed 162 starting structures. From its lowest and displacements of the best, r²SCAN in our DFT code (PAW, 500 eV, Gaussian smearing of 0.1 eV) relaxed 22 to 0.02 eV/Å on a shifted 3×3 k-mesh, and gave the listed sites' values on 7×7. The cell keeps the clean superlattice's size. HSE06, also in our DFT code, ran on the whole cell at r²SCAN's structures. Its value is its difference from r²SCAN on 3×3, added to r²SCAN's. Taking that on 2×2 instead moves the energies and shifts that are given by up to 0.09 eV. For 3 of HSE06's sites our DFT code warned that a state with a gap or unpaired electrons might lie lower, which wasn't pursued. Band edges are the bulk crystal's in the same functional, placed in the cell by the potential at its atoms. For the lower density, only each region's lowest site, and any undistorted rival of a distorted one, were relaxed again by r²SCAN in a wider cell, with spin where they had it and values on 4×4. The meshes leave a change of under about 0.03 eV between the densities unresolved. A site has spin only where a moment is given. Nothing has spin–orbit coupling.", "check_against_measurements": "Eight partition energies, of B, P and As between Si or Ge and SiGe and of Be and Zn at junctions on GaAs and InP, were compared with values worked out from measured concentrations, after scaling to the measured alloy where that differed. r²SCAN had the preferred side right in all eight and missed them by 0.05 eV (root mean square), and HSE06 by 0.07 eV, against 0.12 eV for guessing no preference. Arsenic was tested only against Ge, and the values on Si are means over two ordered alloys, of which that with 25% Ge gave P no preference. No measurement tested the segregation energies to the interface itself, the shifts, the offsets, any interstitial, any other dopant or host, or any other sort of junction.", "numerical_checks": "In 13 cases at such junctions, r²SCAN single points in VASP came within 0.02 eV of our DFT code's for one segregation energy each and any shift, and a finer k-mesh moved those by up to 0.02 eV. A longer search found no lower site for that energy. In eight more, with Li, Na, Cu, Br, Tl, Pb, Sc and Cd, r²SCAN in VASP came within 0.03 eV.", "limits": "This is one ordered interface at 0 K, with one dopant atom in each cell. It has no steps, dislocations, vacancies, clusters or second phases, which can dominate a real sample, and nothing tests whether so much of the dopant would dissolve.", "interface": "Calculated figures here are r²SCAN's, unless another method is named. The cell is a coherent (001) superlattice of 27 Å of Si and 29 Å of Ge, in the diamond structure, at r²SCAN's lattice constant of Si (a = 5.444 Å). The Ge is compressed by 4.1% in the plane. In r²SCAN the clean cell has a gap of only 0.17 eV on a k-mesh through Γ, so a small shift of the bands can move charge between the layers. The atoms and the period were relaxed in r²SCAN from the ideal lattice's sites. No intermixed or stepped interface was tried, and there are no dislocations.", "definitions": "The segregation energy is that of the cell with Be on the lowest site found at the interface, less that with it on the lowest found in one side's interior, both in place of Ge or Si. It is negative where the dopant prefers the interface, which reaches from about 3.6 Å under the boundary to 2.9 Å over it. The boundary is the height at which Si, below, meets Ge. The energies in sites count from that lowest site at the interface. Every cell is neutral and has one dopant, so in an interior too the dopants form a sheet. Its carriers can pass to the other side, 1 to 2 nm away, so that reference isn't a bulk crystal's at a set Fermi level. The shift is the rise that the dopant gives to the bands of Ge against those of Si, from the electrostatic potential at each side's deep atoms, followed along its slope to the boundary. Only one of the cell's two interfaces is doped. An offset is the edge of Ge less that of Si. Be was also tried as an interstitial, with DFT only where the potential put that near the lowest. Sites that replace different atoms are compared at the chemical potentials that the crystals Si and Ge set.", "dopant_density_in_1e14_per_cm2": 1.69, "segregation_energy_eV": {"from the interior of Si": {"r2SCAN": -1.07, "HSE06": -1.13}, "from the interior of Ge": {"r2SCAN": 0.24, "HSE06": 0.25}}, "band_offset_shift_eV": {"r2SCAN": null, "HSE06": null}, "lowest_site_at_the_interface": {"relaxed_in": "r2SCAN", "place": "the second atomic layer of Ge", "sort": "in place of Ge", "height_over_the_boundary_A": 2.2, "neighbours": "4 Ge at 2.23 to 2.24 Å", "replaces_atom": 85}, "partition_energy_eV": {"inside Ge less inside Si": {"r2SCAN": -1.31, "HSE06": -1.38}}, "band_offsets_eV": {"r2SCAN": {"clean": {"valence": 0.81, "conduction": 0.32}}, "HSE06": {"clean": {"valence": 0.87, "conduction": 0.27}}}, "at_a_lower_density_in_r2SCAN": {"dopant_density_in_1e14_per_cm2": 0.84, "segregation_energy_eV": {"from the interior of Si": -1.15, "from the interior of Ge": 0.23}, "band_offset_shift_eV": null, "neighbours_at_the_interface": "4 Ge at 2.22 Å"}, "sites": [{"relaxed_in": "r2SCAN", "place": "the interior of Si", "sort": "in place of Si", "height_over_the_boundary_A": -14.3, "neighbours": "4 Si at 2.23 Å", "replaces_atom": 37, "counts_as_the_interface": false, "energy_eV": {"r2SCAN": 1.07, "HSE06": 1.13}}, {"relaxed_in": "r2SCAN", "place": "the sixth atomic layer of Si", "sort": "in place of Si", "height_over_the_boundary_A": -7.5, "neighbours": "4 Si at 2.22 to 2.23 Å", "replaces_atom": 57, "counts_as_the_interface": false, "energy_eV": {"r2SCAN": 1.02}}, {"relaxed_in": "r2SCAN", "place": "the third atomic layer of Si", "sort": "in place of Si", "height_over_the_boundary_A": -3.4, "neighbours": "4 Si at 2.22 to 2.23 Å", "replaces_atom": 69, "counts_as_the_interface": true, "energy_eV": {"r2SCAN": 0.87}, "band_offset_shift_eV": {"r2SCAN": null}}, {"relaxed_in": "r2SCAN", "place": "the second atomic layer of Si", "sort": "in place of Si", "height_over_the_boundary_A": -2.1, "neighbours": "4 Si at 2.22 to 2.23 Å", "replaces_atom": 73, "counts_as_the_interface": true, "energy_eV": {"r2SCAN": 0.77}, "band_offset_shift_eV": {"r2SCAN": null}}, {"relaxed_in": "r2SCAN", "place": "the first atomic layer of Si", "sort": "in place of Si", "height_over_the_boundary_A": -0.7, "neighbours": "2 Si at 2.22 Å and 2 Ge at 2.24 Å", "replaces_atom": 77, "counts_as_the_interface": true, "energy_eV": {"r2SCAN": 0.44}, "band_offset_shift_eV": {"r2SCAN": null}}, {"relaxed_in": "r2SCAN", "place": "the first atomic layer of Ge", "sort": "in place of Ge", "height_over_the_boundary_A": 0.7, "neighbours": "2 Si at 2.21 Å and 2 Ge at 2.24 Å", "replaces_atom": 81, "counts_as_the_interface": true, "energy_eV": {"r2SCAN": 0.32}, "band_offset_shift_eV": {"r2SCAN": null}}, {"relaxed_in": "r2SCAN", "place": "the second atomic layer of Ge", "sort": "in place of Ge", "height_over_the_boundary_A": 2.2, "neighbours": "4 Ge at 2.23 to 2.24 Å", "replaces_atom": 85, "counts_as_the_interface": true, "energy_eV": {"r2SCAN": 0.0, "HSE06": 0.0}, "band_offset_shift_eV": {"r2SCAN": null, "HSE06": null}}, {"relaxed_in": "r2SCAN", "place": "the interior of Ge", "sort": "in place of Ge", "height_over_the_boundary_A": 13.8, "neighbours": "4 Ge at 2.22 Å", "replaces_atom": 117, "counts_as_the_interface": false, "energy_eV": {"r2SCAN": -0.24, "HSE06": -0.25}}], "change_in_an_electrons_potential_energy": {"about": "In r²SCAN, with the dopant on that lowest site: the median over the other atoms in slices of 4 Å, against the deep atoms of Si.", "height_over_the_boundary_A": [-26, -22, -18, -14, -10, -6, -2, 2, 7, 10, 14, 18, 22, 25, 28], "eV": [-0.21, -0.15, -0.08, -0.01, 0.06, 0.15, 0.26, 0.29, 0.01, -0.17, -0.26, -0.3, -0.3, -0.27, -0.24]}, "why_null": ["For r²SCAN's shift, HSE06's shift, the lower density's shift and a shift in sites: the doped cell has a partly filled band or bent bands, so that the shift depends on where it's read."], "structures": {"about": "Cartesian positions in Å, both relaxed in r²SCAN. The doped one has the lowest site at the interface, and began from PET-MAD's relaxed structure. Atoms count from 1.", "cell": [[7.6995, 0.0, 0.0], [0.0, 7.6995, 0.0], [0.0, 0.0, 56.3538]], "boundary_z": 27.24, "clean": ["Si -0.001 0.001 0.698", "Si -0.001 3.850 0.698", "Si 3.849 0.000 0.698", "Si 3.849 3.850 0.699", "Si 1.924 0.000 2.054", "Si 1.924 3.850 2.054", "Si 5.774 0.000 2.054", "Si 5.774 3.850 2.054", "Si 1.924 1.925 3.415", "Si 1.924 5.775 3.416", "Si 5.774 1.925 3.415", "Si 5.774 5.775 3.416", "Si -0.001 1.925 4.776", "Si -0.001 5.775 4.776", "Si 3.849 1.925 4.776", "Si 3.849 5.775 4.776", "Si -0.001 0.000 6.136", "Si -0.001 3.850 6.136", "Si 3.849 0.000 6.137", "Si 3.849 3.850 6.136", "Si 1.924 0.000 7.497", "Si 1.924 3.850 7.497", "Si 5.774 0.001 7.497", "Si 5.774 3.850 7.497", "Si 1.924 1.925 8.858", "Si 1.924 5.775 8.857", "Si 5.774 1.926 8.857", "Si 5.774 5.775 8.857", "Si -0.001 1.925 10.218", "Si -0.001 5.775 10.218", "Si 3.849 1.925 10.218", "Si 3.849 5.775 10.218", "Si -0.001 0.000 11.578", "Si -0.001 3.850 11.578", "Si 3.849 0.000 11.578", "Si 3.849 3.850 11.578", "Si 1.924 0.000 12.939", "Si 1.924 3.850 12.939", "Si 5.774 0.000 12.939", "Si 5.774 3.850 12.939", "Si 1.924 1.925 14.299", "Si 1.924 5.775 14.299", "Si 5.774 1.925 14.299", "Si 5.774 5.775 14.299", "Si -0.001 1.925 15.660", "Si -0.001 5.774 15.660", "Si 3.849 1.925 15.660", "Si 3.849 5.775 15.660", "Si -0.001 0.000 17.020", "Si -0.001 3.850 17.020", "Si 3.849 0.000 17.020", "Si 3.849 3.850 17.020", "Si 1.924 0.000 18.381", "Si 1.924 3.850 18.381", "Si 5.774 0.000 18.381", "Si 5.774 3.850 18.381", "Si 1.925 1.925 19.741", "Si 1.924 5.775 19.741", "Si 5.774 1.925 19.741", "Si 5.774 5.775 19.741", "Si 0.000 1.924 21.102", "Si -0.001 5.774 21.102", "Si 3.850 1.924 21.102", "Si 3.849 5.774 21.101", "Si -0.001 -0.001 22.462", "Si -0.001 3.849 22.462", "Si 3.849 -0.001 22.462", "Si 3.849 3.849 22.462", "Si 1.924 -0.001 23.822", "Si 1.924 3.849 23.823", "Si 5.773 0.000 23.822", "Si 5.774 3.849 23.823", "Si 1.924 1.924 25.184", "Si 1.925 5.774 25.184", "Si 5.774 1.924 25.184", "Si 5.774 5.774 25.184", "Si -0.001 1.924 26.540", "Si 0.000 5.774 26.540", "Si 3.849 1.924 26.540", "Si 3.849 5.774 26.540", "Ge -0.002 -0.001 27.943", "Ge -0.001 3.849 27.943", "Ge 3.848 -0.001 27.943", "Ge 3.849 3.849 27.943", "Ge 1.923 0.000 29.405", "Ge 1.924 3.849 29.405", "Ge 5.773 -0.001 29.405", "Ge 5.774 3.850 29.404", "Ge 1.925 1.925 30.861", "Ge 1.925 5.774 30.861", "Ge 5.775 1.925 30.861", "Ge 5.775 5.774 30.861", "Ge 0.000 1.925 32.319", "Ge 0.000 5.775 32.319", "Ge 3.850 1.925 32.318", "Ge 3.850 5.774 32.319", "Ge -0.001 0.000 33.777", "Ge -0.001 3.850 33.777", "Ge 3.849 0.000 33.776", "Ge 3.848 3.849 33.777", "Ge 1.924 0.001 35.235", "Ge 1.924 3.850 35.235", "Ge 5.774 0.000 35.235", "Ge 5.774 3.850 35.235", "Ge 1.925 1.925 36.694", "Ge 1.924 5.775 36.692", "Ge 5.775 1.925 36.693", "Ge 5.774 5.775 36.693", "Ge 0.000 1.924 38.151", "Ge -0.001 5.775 38.151", "Ge 3.850 1.926 38.151", "Ge 3.849 5.775 38.151", "Ge 0.000 0.000 39.610", "Ge -0.001 3.850 39.609", "Ge 3.849 0.001 39.609", "Ge 3.849 3.851 39.609", "Ge 1.925 0.001 41.067", "Ge 1.924 3.851 41.067", "Ge 5.774 0.000 41.067", "Ge 5.774 3.850 41.067", "Ge 1.924 1.926 42.525", "Ge 1.924 5.775 42.525", "Ge 5.774 1.925 42.525", "Ge 5.774 5.774 42.526", "Ge -0.001 1.926 43.983", "Ge -0.001 5.775 43.983", "Ge 3.849 1.925 43.983", "Ge 3.849 5.775 43.983", "Ge 0.000 0.001 45.441", "Ge 0.000 3.850 45.441", "Ge 3.850 0.000 45.441", "Ge 3.850 3.850 45.442", "Ge 1.925 0.000 46.899", "Ge 1.925 3.849 46.899", "Ge 5.775 0.001 46.899", "Ge 5.775 3.851 46.900", "Ge 1.924 1.925 48.357", "Ge 1.924 5.774 48.357", "Ge 5.773 1.926 48.357", "Ge 5.774 5.776 48.357", "Ge -0.001 1.925 49.815", "Ge 0.000 5.775 49.816", "Ge 3.849 1.925 49.816", "Ge 3.849 5.775 49.815", "Ge 0.000 0.001 51.274", "Ge 0.000 3.850 51.273", "Ge 3.850 0.000 51.273", "Ge 3.850 3.851 51.273", "Ge 1.925 0.001 52.732", "Ge 1.925 3.850 52.731", "Ge 5.775 0.000 52.731", "Ge 5.775 3.850 52.731", "Ge 1.924 1.926 54.187", "Ge 1.924 5.775 54.187", "Ge 5.774 1.925 54.187", "Ge 5.774 5.775 54.187", "Ge -0.001 1.925 55.649", "Ge -0.001 5.775 55.649", "Ge 3.849 1.925 55.649", "Ge 3.849 5.775 55.649"], "doped": ["Si 0.014 0.004 0.666", "Si 0.014 3.854 0.666", "Si 3.864 0.004 0.666", "Si 3.864 3.854 0.666", "Si 1.939 0.004 2.023", "Si 1.939 3.854 2.023", "Si 5.789 0.004 2.023", "Si 5.789 3.854 2.023", "Si 1.939 1.929 3.386", "Si 1.939 5.779 3.386", "Si 5.789 1.929 3.386", "Si 5.789 5.779 3.386", "Si 0.014 1.929 4.748", "Si 0.014 5.779 4.748", "Si 3.864 1.929 4.748", "Si 3.864 5.779 4.748", "Si 0.014 0.004 6.109", "Si 0.014 3.854 6.109", "Si 3.863 0.004 6.109", "Si 3.863 3.854 6.109", "Si 1.939 0.004 7.471", "Si 1.939 3.854 7.471", "Si 5.788 0.004 7.471", "Si 5.788 3.854 7.471", "Si 1.938 1.929 8.833", "Si 1.938 5.779 8.833", "Si 5.788 1.929 8.832", "Si 5.788 5.779 8.832", "Si 0.013 1.929 10.194", "Si 0.013 5.779 10.194", "Si 3.863 1.929 10.194", "Si 3.863 5.779 10.194", "Si 0.013 0.005 11.556", "Si 0.013 3.854 11.556", "Si 3.863 0.005 11.556", "Si 3.863 3.854 11.556", "Si 1.938 0.005 12.917", "Si 1.938 3.854 12.917", "Si 5.788 0.005 12.918", "Si 5.788 3.854 12.918", "Si 1.938 1.929 14.279", "Si 1.938 5.779 14.279", "Si 5.788 1.929 14.280", "Si 5.788 5.779 14.280", "Si 0.014 1.929 15.641", "Si 0.014 5.779 15.641", "Si 3.863 1.929 15.641", "Si 3.862 5.779 15.641", "Si 0.014 0.004 17.003", "Si 0.013 3.854 17.003", "Si 3.862 0.005 17.004", "Si 3.862 3.854 17.003", "Si 1.938 0.005 18.367", "Si 1.938 3.854 18.365", "Si 5.788 0.005 18.364", "Si 5.788 3.855 18.363", "Si 1.938 1.931 19.728", "Si 1.938 5.778 19.728", "Si 5.787 1.930 19.725", "Si 5.788 5.779 19.725", "Si 0.011 1.931 21.088", "Si 0.011 5.779 21.088", "Si 3.864 1.930 21.088", "Si 3.865 5.778 21.088", "Si 0.012 0.005 22.448", "Si 0.009 3.855 22.451", "Si 3.863 0.004 22.447", "Si 3.866 3.854 22.451", "Si 1.938 0.005 23.808", "Si 1.938 3.854 23.805", "Si 5.787 0.005 23.811", "Si 5.788 3.854 23.821", "Si 1.938 1.932 25.167", "Si 1.938 5.777 25.167", "Si 5.787 1.924 25.177", "Si 5.787 5.784 25.178", "Si 0.016 1.898 26.532", "Si 0.016 5.811 26.532", "Si 3.860 1.898 26.532", "Si 3.859 5.811 26.532", "Ge 0.165 0.005 27.975", "Ge 0.033 3.855 27.901", "Ge 3.710 0.005 27.975", "Ge 3.841 3.854 27.901", "Be 1.938 0.005 29.351", "Ge 1.937 3.855 29.401", "Ge 5.787 0.005 29.299", "Ge 5.787 3.854 29.346", "Ge 1.937 1.778 30.698", "Ge 1.938 5.931 30.697", "Ge 5.787 1.911 30.789", "Ge 5.787 5.798 30.789", "Ge 0.052 1.931 32.214", "Ge 0.052 5.779 32.213", "Ge 3.823 1.931 32.214", "Ge 3.823 5.778 32.214", "Ge 0.008 0.005 33.685", "Ge 0.019 3.855 33.684", "Ge 3.868 0.005 33.685", "Ge 3.857 3.855 33.684", "Ge 1.938 0.005 35.144", "Ge 1.938 3.855 35.151", "Ge 5.787 0.005 35.152", "Ge 5.788 3.854 35.139", "Ge 1.938 1.927 36.614", "Ge 1.938 5.782 36.614", "Ge 5.788 1.933 36.611", "Ge 5.788 5.776 36.611", "Ge 0.013 1.930 38.074", "Ge 0.013 5.778 38.074", "Ge 3.864 1.931 38.073", "Ge 3.864 5.778 38.074", "Ge 0.013 0.004 39.536", "Ge 0.014 3.854 39.538", "Ge 3.865 0.005 39.536", "Ge 3.863 3.854 39.538", "Ge 1.939 0.004 40.996", "Ge 1.939 3.854 40.999", "Ge 5.788 0.004 40.999", "Ge 5.789 3.854 40.999", "Ge 1.939 1.928 42.460", "Ge 1.939 5.780 42.460", "Ge 5.789 1.929 42.461", "Ge 5.789 5.779 42.461", "Ge 0.014 1.929 43.922", "Ge 0.014 5.779 43.922", "Ge 3.864 1.929 43.922", "Ge 3.864 5.779 43.922", "Ge 0.014 0.004 45.384", "Ge 0.015 3.854 45.384", "Ge 3.864 0.004 45.384", "Ge 3.864 3.854 45.384", "Ge 1.939 0.004 46.846", "Ge 1.939 3.854 46.846", "Ge 5.789 0.004 46.846", "Ge 5.789 3.854 46.845", "Ge 1.939 1.929 48.307", "Ge 1.939 5.779 48.307", "Ge 5.789 1.929 48.307", "Ge 5.789 5.779 48.307", "Ge 0.014 1.929 49.769", "Ge 0.014 5.779 49.769", "Ge 3.864 1.929 49.769", "Ge 3.864 5.779 49.769", "Ge 0.014 0.004 51.230", "Ge 0.014 3.854 51.230", "Ge 3.864 0.004 51.230", "Ge 3.864 3.854 51.230", "Ge 1.939 0.004 52.691", "Ge 1.939 3.854 52.691", "Ge 5.789 0.004 52.691", "Ge 5.789 3.854 52.691", "Ge 1.939 1.929 54.150", "Ge 1.939 5.779 54.150", "Ge 5.789 1.929 54.150", "Ge 5.789 5.779 54.150", "Ge 0.014 1.929 55.614", "Ge 0.014 5.779 55.614", "Ge 3.864 1.929 55.614", "Ge 3.864 5.779 55.614"]}, "notes_on_the_results": {"warnings": ["In r²SCAN Be lies lower inside Ge than on any site that was found at the interface."]}, "run_times": ["r²SCAN relaxation in our DFT code, 23 runs (160 to 161 atoms): 106 to 478 s each on 16 vCPUs (AMD EPYC).", "search of the dopant's sites with the learned potential PET-MAD (160 atoms): 329 s on 16 vCPUs (Intel Xeon).", "r²SCAN single point in our DFT code, 18 runs (2 to 160 atoms): 4 to 349 s each on 16 vCPUs (AMD EPYC).", "r²SCAN single point in our DFT code, 13 runs (160 to 320 atoms): 180 to 469 s each on 32 vCPUs (AMD EPYC, Intel Xeon).", "HSE06 single point in our DFT code, 8 runs (160 atoms): 99 to 275 s each on 32 vCPUs (AMD EPYC, Intel Xeon).", "HSE06 single point in our DFT code, 2 runs (2 atoms): 7 to 8 s each on 16 vCPUs (AMD EPYC).", "r²SCAN relaxation in our DFT code, 4 runs (320 atoms): 99 to 264 s each on 32 vCPUs (AMD EPYC).", "r²SCAN band edges of a bulk crystal in our DFT code, 4 runs (2 atoms): 4 to 6 s each on 16 vCPUs (AMD EPYC).", "HSE06 band edges of a bulk crystal in our DFT code, 2 runs (2 atoms): 6 to 8 s each on 16 vCPUs (AMD EPYC)."]}